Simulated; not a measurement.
{"formula": "Gd3(SeO3)4F", "space_group": "P6_3mc", "property": "electric field gradients and quadrupole couplings", "method": {"name": "r²SCAN", "program": "dft", "known_error": "In our tests on 74 crystals, none a known magnet or with a U, 83 quadrupole couplings lay typically 10% from the measured ones, but small ones can be far off, and in four salts with nearly degenerate d orbitals Fe's Mössbauer splittings were mostly 1.6 to 3 times too large."}, "notes": ["The gradients are for atoms at rest. Vzz is the tensor's principal value of largest size. A coupling is the size of eQVzz/h, for the isotope's tabulated quadrupole moment Q (Stone, IAEA, INDC(NDS)-0833, 2021). A site's number counts its element's sites in the structure's order.", "Spin–orbit coupling is left out, which can move the gradients at and beside Gd. In our tests it moved some heavy elements' by next to nothing, and Bi's in Bi₂Se₃ by over half.", "The gradient at Gd is less sure than the known error says: in our tests on three metals, Gd's was 0.4 to 1.6 times the measured one.", "The gradients are those of the magnetic state, whose order, uneven filling of the orbitals or slight distortion can give a site a gradient or an asymmetry that the structure's symmetry forbids. Where it makes a site's atoms differ, the largest is given. An NQR line leaves out the hyperfine field of that order, which would split it.", "The remaining notes are on the crystal's structure and ground state.", "The gap in r²SCAN is typically 20 to 30% too narrow, by our tests.", "r²SCAN can choose the wrong magnetic order, or give one to a crystal that really has none."], "caution": "The crystal's structure or ground state is in some doubt; see the notes after the results.", "values": {"sites": {"Gd": {"Vzz_1e21_V_per_m2": -7.01, "asymmetry": 0.67, "isotope": "155Gd", "quadrupole_coupling_size_MHz": 215, "highest_NQR_line_MHz": 115}, "Se1": {"Vzz_1e21_V_per_m2": -36.9, "asymmetry": 0.0}, "Se2": {"Vzz_1e21_V_per_m2": -36.0, "asymmetry": 0.03}, "O1": {"Vzz_1e21_V_per_m2": 13.8, "asymmetry": 0.18, "Vzz_axis": "towards a neighbouring Se", "isotope": "17O", "quadrupole_coupling_size_MHz": 8.53, "highest_NQR_line_MHz": 2.54}, "O2": {"Vzz_1e21_V_per_m2": 13.8, "asymmetry": 0.15, "Vzz_axis": "towards a neighbouring Se", "isotope": "17O", "quadrupole_coupling_size_MHz": 8.52, "highest_NQR_line_MHz": 2.55}, "O3": {"Vzz_1e21_V_per_m2": 13.5, "asymmetry": 0.25, "Vzz_axis": "towards a neighbouring Se", "isotope": "17O", "quadrupole_coupling_size_MHz": 8.36, "highest_NQR_line_MHz": 2.48}, "F": {"Vzz_1e21_V_per_m2": -3.15, "asymmetry": 0.0}}}, "structure": {"cell": {"a": 10.463, "c": 6.916}, "sites": [["Gd", "6c", 0.4624, 0.5376, 0], ["Se", "2b", "1/3", "2/3", 0.4334], ["Se", "6c", 0.1556, 0.8444, 0.769], ["O", "6c", 0.1831, 0.8169, 0.004], ["O", "6c", 0.4177, 0.5823, 0.3224], ["O", "12d", 0.0821, 0.4156, 0.697], ["F", "2b", "1/3", "2/3", 0.9517]], "relaxed_in": "r²SCAN", "starting_structure": "a calculated one from the Materials Project"}, "ground_state": {"method": "r²SCAN", "program": "dft", "energy_above_hull_meV_per_atom": 0, "magnetic_order": "ferromagnetic", "kind_of_order_is_decided_in_this_method": false}, "notes_on_the_results": {"notes": ["By Löwdin's projections, O1's p orbital along the axis of Vzz holds 1.39 electrons, and the two across it 1.78 each on average; O2's p orbital along the axis of Vzz holds 1.40 electrons, and the two across it 1.78 each on average; O3's p orbital along the axis of Vzz holds 1.40 electrons, and the two across it 1.78 each on average. These counts move charge from anions to cations, so they compare only between sites with like neighbours, and to about 0.03 electron. In our tests such counts followed large changes of a gradient, but not always those of about 10%.", "The remaining notes are on the crystal's structure and ground state.", "The magnetic order is undecided, since the lowest states are too close to rank with confidence."]}, "run_times": {"this_property": ["r²SCAN single point with electric field gradients (40 atoms, 96 k-points, spin-polarised): 2.3 min on 16 vCPUs (AMD EPYC).", "r²SCAN single point (40 atoms, 96 k-points, spin-polarised): 2.6 min on 16 vCPUs (AMD EPYC).", "Together these used 78 vCPU-minutes."]}}